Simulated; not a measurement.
{"film": "amorphous In₂O₃", "defect": "one added H", "method": "Plane-wave PAW DFT in VASP 6.6.1, with the potentials In_d, Ga_d_GW, Zn, O and H, at 450 eV, in a periodic amorphous cell of about 72 metal atoms, made self-consistent at the one k-point (¼, ¼, ¼). Each run begins with a rough one in PBEsol, which in a charged cell gives a BRMIX warning, as it starts from neutral atoms. Every run is a single point at a structure that r²SCAN relaxed in our DFT code, in a cell that a learned potential had quenched. A defect's structure is a minimum from a search about one site. It needn't be the lowest there, nor its charge the stable one. The cell has one defect for about 100 O, and a uniform background cancels any charge. Its O are matched to the perfect film's by the least movement, which also names any vacant site, and a distance from the defect is from the nearest of that site and its H. r²SCAN and LAK are meta-GGAs, and HSE06 is a screened hybrid. A shift is a core electron's binding energy, as XPS sees it, less its element's mean in the perfect cell. An initial-state shift has no hole, and is that of the depth of r²SCAN's 1s level, for the metals too. A shift with the hole comes from the cost in total energy of taking an electron from one atom's O 1s, In 3d, Ga 2p or Zn 2p shell and out of the cell, while the valence electrons relax, without spin, and the atoms and the other core electrons are held. That cost less the 1s level's depth is set against its mean over eight O, or two atoms of that metal, drawn at random from the perfect cell, and the difference is added to the initial-state shift. A defect's cell is aligned with the perfect one on the levels of the half of the atoms that lie furthest from the defect. The atoms described are any hydroxyl's O, the nearest metal to any H on metal and, where electrons are trapped, the nearby metal or pair of metals whose spheres gain most s electrons in r²SCAN. Beside an H, those must also match the metals that hold the electrons in our DFT code. If that leaves no O or no metal, the most changed one is added, which is that within 4 Å whose 1s level the defect moves most, up or down. In, Ga and Zn count as bonded to O within 2.65, 2.35 and 2.5 Å, and to H within 2.45, 2.2 and 2.25, and H to O within 1.3.", "film's_making": "The film is modelled by 7 cubic, periodic and stoichiometric cells of 180 atoms, with no surface and no hydrogen of their own. A learned potential cooled each from a melt, at 30 K/ps from 1,900 to 700 K, at no pressure. Most compositions were cooled more slowly, but those like this one then tend to crystallise. 5 more of this film's cells were dropped for beginning to crystallise. r²SCAN relaxed the cells to zero pressure, though a cube keeps a shear stress of about 1 GPa, and aged them: it put a vacancy (neutral, and +2) or a proton at each O, or a hydride beside each metal atom, relaxed, undid that and relaxed again, and kept any form that was over 0.04 eV lower with no O–O or metal–metal bond. A wider search can still find lower ones. A sputtered or ALD film isn't made so, and its structure may differ.", "known_errors": "An initial-state shift can have the wrong sign beside a defect: in our first 450 or so defects, r²SCAN's hole added 0.4 to 1.0 eV at a hydroxyl, and took 0.3 to 1.0 eV from a metal with trapped electrons, 0.2 ± 0.1 from a hydride's metal and 0.1 ± 0.2 from an O beside a vacancy. Beside a charged defect that was alone, with no free carriers, the shifts would be roughly 0.2 eV higher for each positive charge and lower for each negative one, which can be 100% of them, and that isn't added. The few drawn atoms leave the zero of the shifts with a hole unsure by about 0.04 eV, or 8% of a shift of 0.5 eV. In five defects' cells, a cutoff of 600 eV or four k-points moved r²SCAN's shifts by at most 0.01 eV, or 2% of their mean size. Between gases, such shifts were within about 5% of those of PySCF with all electrons, though each metal had only two or three gases. No larger cell was tried, and no second code has repeated a film.", "lab_check": "Against hydroxyls' measured O 1s shifts in eight crystalline hydroxides and oxyhydroxides, r²SCAN's were 14% (0.16 eV) off on average, mostly too small, which passes our bar of 25%. LAK's and HSE06's were 12% off. In amorphous InGaZnO₄, ZnGa₂O₄ and ZnAl₂O₄, seven separations of O 1s from a metal's line, less the same in that metal's own oxide, were 92% (0.23 eV) off in r²SCAN, which misses that bar, though the sources themselves scatter by 0.1 to 0.3 eV. The shifts of metal–metal bonds in GaSe and InSe had the right sign and were 33% too small, but are too few for a test. No shift at a vacancy or a hydride was checked.", "series": "XPS shifts: added H atoms in amorphous In₂O₃", "cell": {"name": "cell 5, site 125", "atoms_with_no_defect": "In72 O108", "side_Å": 13.43, "film's_density_g/cm³": 6.77}, "charge": "−1", "hydrogen_is": "a hydroxyl", "atoms_within_4_Å_of_the_defect_or_described_below,_by_their_numbers_in_this_cell,_xyz_in_Å": "H 180: 0.00 0.00 0.00; O 111: -0.69 -0.46 0.50; O 140: 2.03 -0.95 0.30; In 61: 0.71 -1.48 1.92; O 74: -1.86 1.76 -0.33; In 24: -0.03 2.70 0.26; O 126: 1.83 1.91 0.84; In 52: -1.16 -2.38 -1.08; In 39: -1.99 0.58 1.98; In 60: -1.86 0.92 -2.26; O 77: 0.19 -3.07 0.40; In 25: 3.06 0.74 -0.38; O 90: -0.51 2.14 2.40; O 146: 0.61 2.81 -1.86; O 125: -1.26 -1.49 2.88; In 29: 2.06 -2.74 -0.78; O 173: 0.72 -2.60 -2.32; O 133: -0.28 0.62 -3.62; O 150: 1.21 -0.23 3.49; O 114: 3.04 0.60 -2.52; In 40: -3.89 -1.63 -2.86", "about_this_form": ["This form is a minimum in r²SCAN, but not in HSE06. Relaxing it in HSE06 in our DFT code led to another structure, with a move of 0.7 Å. All values here, HSE06's included, are at r²SCAN's structure.", "A wider search in r²SCAN has since found a lower form at this site and charge.", "In r²SCAN this form's highest filled level lies over the conduction edge or within 0.3 eV of it, so in a larger cell the band may take its electrons.", "Its H is bonded as at charge +1, and metals nearby trap the two further electrons. Except in Ga-rich films with no In, such forms nearly always lie over their site's form at +1 in HSE06, even with the Fermi level at the conduction edge."], "atoms": [{"line": "O 1s of atom 111", "is": "a hydroxyl's O", "neighbours_(and_how_many_O_each_metal_has)": "In at 2.23 Å (7 O), In at 2.24 Å (6 O), In at 2.52 Å (5 O); H at 0.967 Å", "from_the_defect_Å": 0.97, "in_the_perfect_film": "In at 2.00 Å (5 O), In at 2.07 Å (5 O), In at 2.12 Å (5 O)", "moved_from_there_Å": 2.75, "initial-state_shift_in_r²SCAN_eV": 0.51, "of_which_the_change_from_the_perfect_film_eV": 0.71, "shift_with_the_hole_eV": {"r²SCAN": 1.08, "LAK": 1.16, "HSE06": 1.02}}, {"line": "In 3d of atom 52", "is": "a metal with a share of the trapped electrons", "neighbours": "O at 2.12, 2.19, 2.26, 2.36 and 2.52 Å; nearest metal In at 3.26 Å", "from_the_defect_Å": 2.86, "in_the_perfect_film": "O at 2.00, 2.05, 2.09, 2.17 and 2.33 Å; nearest metal In at 3.17 Å", "moved_from_there_Å": 0.33, "s_electrons_gained_in_r²SCAN": 0.08, "initial-state_shift_in_r²SCAN_eV": 0.14, "of_which_the_change_from_the_perfect_film_eV": 0.38, "shift_with_the_hole_eV": {"r²SCAN": -0.79, "LAK": -0.84, "HSE06": -0.93}}, {"line": "In 3d of atom 40", "is": "a metal with a share of the trapped electrons", "neighbours": "O at 2.04, 2.07, 2.09 and 2.12 Å; nearest metal In at 3.14 Å", "from_the_defect_Å": 5.09, "in_the_perfect_film": "O at 2.03, 2.10, 2.12, 2.13 and 2.17 Å; nearest metal In at 3.18 Å", "moved_from_there_Å": 0.12, "s_electrons_gained_in_r²SCAN": 0.04, "initial-state_shift_in_r²SCAN_eV": 0.01, "of_which_the_change_from_the_perfect_film_eV": 0.45, "shift_with_the_hole_eV": {"r²SCAN": -0.48, "LAK": -0.58, "HSE06": -0.55}}], "other_atoms_within_4_Å": {"columns": "the atom (and its neighbours), its distance from the defect in Å, its initial-state shift in r²SCAN, and the change in that from the perfect film, in eV", "rows": ["O 140 (In3) 2.27 -0.57 -0.36", "In 61 (6 O, was 5 O) 2.52 -0.48 -0.36", "O 74 (In4) 2.58 0.24 -0.13", "In 24 (6 O) 2.72 0.21 0.10", "O 126 (In3) 2.77 0.00 0.01", "In 39 (7 O, was 6 O) 2.87 0.01 -0.08", "In 60 (4 O, was 5 O) 3.07 0.29 0.42", "O 77 (In4) 3.10 -0.16 -0.43", "In 25 (5 O) 3.17 -0.15 0.03", "O 90 (In4) 3.26 -0.01 -0.07", "O 146 (In4) 3.42 0.16 0.01", "O 125 (In4) 3.48 -0.60 -0.50", "In 29 (5 O) 3.52 -0.31 -0.23", "O 173 (In3) 3.56 -0.36 -0.11", "O 133 (In3) 3.68 -0.24 0.17", "O 150 (In3) 3.70 -0.55 -0.09", "O 114 (In4) 4.00 0.31 0.08"]}, "initial-state_shifts_in_r²SCAN_of_the_cell's_107_O_other_than_a_hydroxyl's": {"mean_change_from_the_perfect_film_of_the_11_within_4_Å_eV": -0.13, "greatest_eV": {"here": 0.71, "at_the_same_sites_in_the_perfect_film": 0.71}, "number_over_+0.8_eV": {"here": 0, "at_the_same_sites_in_the_perfect_film": 0}}, "rough_addition_to_the_shifts_beside_the_defect_if_it_were_alone,_with_no_background_or_free_carriers,_as_a_point_charge_in_the_film's_calculated_static_permittivity_eV": -0.16, "mean_seconds_for_one_hole_on_16_vCPUs,_with_the_last_two_starting_from_r²SCAN's_orbitals": {"the start in PBEsol": 283, "r²SCAN": 418, "LAK": 690, "HSE06": 2810}, "run_times": ["r²SCAN ground state, with core levels and field gradients, in VASP, 2 runs (180 to 181 atoms): 847 to 911 s each on 16 vCPUs (AMD EPYC, Intel Xeon).", "single points with a core hole in r²SCAN, then LAK, then HSE06, in VASP, 3 runs (181 atoms): 3,670 to 4,966 s each on 16 vCPUs (AMD EPYC).", "LAK ground state, with core levels and field gradients, in VASP (181 atoms): 745 s on 16 vCPUs (Intel Xeon).", "HSE06 ground state, with core levels and field gradients, in VASP (181 atoms): 2,095 s on 16 vCPUs (Intel Xeon)."]}